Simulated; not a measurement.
{"formula": "Mg2Sn", "space_group": "Fm-3m", "property": "relaxed structure and ground state", "method": {"name": "LDA", "program": "dft", "in_general": "The crystal is relaxed with density functional theory in a plane-wave PAW code, using LDA, the local density approximation, with spin. DFT starts from a learned potential's guess (PET-MAD or PET-OMat) where that lies near the starting structure, and from the starting structure too where the guess goes far. A few collinear magnetic orders are tried wherever a moment survives, and the relaxation keeps the starting symmetry unless such an order lowers it. All this is at 0 K, for perfectly ordered crystals, without zero-point energy, spin–orbit coupling, a Hubbard U or long-range dispersion forces.", "caveats": ["Its PAW files were made for PBE, and in tests two programs' LDA formation energies typically differed by 0.01 eV per atom, and by 0.02 in oxides."]}, "structure": {"cell": {"a": 6.663}, "sites": [["Mg", "8c", 0.25, 0.25, 0.25], ["Sn", "4a", 0, 0, 0]], "relaxed_in": "LDA", "starting_structure": "a measured one from the Crystallography Open Database", "before_relaxation": {"space_group": "Fm-3m", "cell": {"a": 6.759}, "sites": [["Mg", "8c", 0.25, 0.25, 0.25], ["Sn", "4a", 0, 0, 0]]}}, "values": {"volume_Å3_per_atom": 24.65, "density_g_per_cm3": 3.76, "formation_energy_eV_per_atom": -0.238, "band_gap_eV": 0.0, "magnetic_order": "none"}, "measured": ["Measured at an unlisted temperature: a = 6.759 Å (Brauer and Tiesler, Zeitschrift für anorganische und allgemeine Chemie 262, 319, 1950; COD 1537878). The relaxed volume is 4.2% smaller."], "notes_on_the_results": {"notes": ["Relaxed Mg₂Sn: space group Fm-3m, 3 atoms in the primitive cell, 24.65 Å³ per atom, 3.76 g/cm³", "Neighbours: Mg has 4 Sn at 2.89 Å and 6 Mg at 3.33 Å. Sn has 8 Mg at 2.89 Å [cube].", "Formation energy: −0.238 eV per atom, from hcp Mg (space group P6_3/mmc) and white Sn (space group I4_1/amd; LDA puts this form 18 meV per atom lower than grey Sn).", "Magnetism: no moments survive from a start with parallel spins.", "Band gap (LDA): none, as the valence and conduction bands overlap, by at least 0.11 eV. The density of states at the Fermi level, averaged over about 0.1 eV, is 0.07 per eV per atom."]}, "run_times": {"this_calculation": ["LDA single point, 3 runs (3 atoms): from 1 s (5×5×5 k-mesh, spin-polarised) to 2 s (432 k-points, light settings) on 4 vCPUs (AMD EPYC), summing to 5 s.", "LDA relaxation, 2 runs (3 atoms): 3 s (8×8×8 k-mesh, 4 steps) and 5 s (14×14×14 k-mesh, 3 steps) on 4 vCPUs (AMD EPYC).", "LDA single point with band energies, 3 runs (3 atoms, 9×9×9 k-mesh): from 3 s (bands at 108 k-points) to 6 s (bands at 332 k-points) on 4 vCPUs (AMD EPYC), summing to 12 s.", "Together these used 1.7 vCPU-minutes."]}}